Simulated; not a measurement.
{"formula": "SrGa12O19", "space_group": "P6_3mc", "property": "electric field gradients and quadrupole couplings", "method": {"name": "r²SCAN", "program": "dft", "known_error": "In our tests on 74 crystals, 83 quadrupole couplings of various elements lay typically 10% from the measured ones, and within 25% four times in five, though small ones can be far off."}, "notes": ["The gradients are for atoms at rest. Vzz is the tensor's principal value of largest size. A coupling is the size of eQVzz/h, for the isotope's tabulated quadrupole moment Q (Stone, IAEA, INDC(NDS)-0833, 2021). A site's number counts its element's sites in the structure's order.", "The remaining notes are on the crystal's structure and ground state.", "The gap in r²SCAN is typically 20 to 30% too narrow, by our tests."], "caution": "Some of these results are doubtful; see the notes after them.", "structure": {"cell": {"a": 5.797, "c": 22.816}, "sites": [["Sr", "2b", "1/3", "2/3", -0.0005], ["Ga", "2a", 0, 0, 0.0074], ["Ga", "2a", 0, 0, 0.251], ["Ga", "2b", "1/3", "2/3", 0.2781], ["Ga", "2b", "1/3", "2/3", 0.4409], ["Ga", "2b", "1/3", "2/3", 0.5609], ["Ga", "2b", "1/3", "2/3", 0.7237], ["Ga", "6c", 0.1678, 0.8322, 0.8605], ["Ga", "6c", 0.1688, 0.8312, 0.1418], ["O", "2a", 0, 0, 0.1003], ["O", "2a", 0, 0, 0.3996], ["O", "2b", "1/3", "2/3", 0.1956], ["O", "2b", "1/3", "2/3", 0.8061], ["O", "6c", 0.1552, 0.8448, 0.698], ["O", "6c", 0.1557, 0.8443, 0.3029], ["O", "6c", 0.1821, 0.8179, 0.5014], ["O", "6c", 0.4955, 0.5045, 0.1009], ["O", "6c", 0.4956, 0.5044, 0.9011]], "relaxed_in": "r²SCAN", "starting_structure": "a calculated one from the Materials Project"}, "values": {"sites": {"Sr": {"Vzz_1e21_V_per_m2": -2.74, "asymmetry": 0.0, "isotope": "87Sr", "quadrupole_coupling_size_MHz": 20.2, "highest_NQR_line_MHz": 3.36}, "Ga1": {"Vzz_1e21_V_per_m2": 15.5, "asymmetry": 0.0, "Vzz_axis": "along c", "isotope": "69Ga", "quadrupole_coupling_size_MHz": 64.0, "highest_NQR_line_MHz": 32.0}, "Ga2": {"Vzz_1e21_V_per_m2": 0.33, "asymmetry": 0.0, "Vzz_axis": "along c", "isotope": "69Ga", "quadrupole_coupling_size_MHz": 1.37, "highest_NQR_line_MHz": 0.687}, "Ga3": {"Vzz_1e21_V_per_m2": 1.63, "asymmetry": 0.0, "Vzz_axis": "along c (towards a neighbouring O)", "isotope": "69Ga", "quadrupole_coupling_size_MHz": 6.75, "highest_NQR_line_MHz": 3.37}, "Ga4": {"Vzz_1e21_V_per_m2": 1.8, "asymmetry": 0.0, "Vzz_axis": "along c", "isotope": "69Ga", "quadrupole_coupling_size_MHz": 7.44, "highest_NQR_line_MHz": 3.72}, "Ga5": {"Vzz_1e21_V_per_m2": 1.57, "asymmetry": 0.0, "Vzz_axis": "along c", "isotope": "69Ga", "quadrupole_coupling_size_MHz": 6.51, "highest_NQR_line_MHz": 3.25}, "Ga6": {"Vzz_1e21_V_per_m2": 0.36, "asymmetry": 0.0, "Vzz_axis": "along c (towards a neighbouring O)", "isotope": "69Ga", "quadrupole_coupling_size_MHz": 1.47, "highest_NQR_line_MHz": 0.735}, "Ga7": {"Vzz_1e21_V_per_m2": 3.67, "asymmetry": 0.22, "Vzz_axis": "at 63° to its shortest bond (to O)", "isotope": "69Ga", "quadrupole_coupling_size_MHz": 15.2, "highest_NQR_line_MHz": 7.64}, "Ga8": {"Vzz_1e21_V_per_m2": 3.38, "asymmetry": 0.9, "Vzz_axis": "at 72° to its shortest bond (to O)", "isotope": "69Ga", "quadrupole_coupling_size_MHz": 14.0, "highest_NQR_line_MHz": 7.86}, "O1": {"Vzz_1e21_V_per_m2": 1.47, "asymmetry": 0.0, "isotope": "17O", "quadrupole_coupling_size_MHz": 0.908, "highest_NQR_line_MHz": 0.272}, "O2": {"Vzz_1e21_V_per_m2": -1.23, "asymmetry": 0.0, "isotope": "17O", "quadrupole_coupling_size_MHz": 0.762, "highest_NQR_line_MHz": 0.229}, "O3": {"Vzz_1e21_V_per_m2": 6.08, "asymmetry": 0.0, "isotope": "17O", "quadrupole_coupling_size_MHz": 3.76, "highest_NQR_line_MHz": 1.13}, "O4": {"Vzz_1e21_V_per_m2": 6.56, "asymmetry": 0.0, "isotope": "17O", "quadrupole_coupling_size_MHz": 4.06, "highest_NQR_line_MHz": 1.22}, "O5": {"Vzz_1e21_V_per_m2": 6.17, "asymmetry": 0.12, "isotope": "17O", "quadrupole_coupling_size_MHz": 3.82, "highest_NQR_line_MHz": 1.14}, "O6": {"Vzz_1e21_V_per_m2": 6.16, "asymmetry": 0.17, "isotope": "17O", "quadrupole_coupling_size_MHz": 3.81, "highest_NQR_line_MHz": 1.14}, "O7": {"Vzz_1e21_V_per_m2": 8.78, "asymmetry": 0.4, "isotope": "17O", "quadrupole_coupling_size_MHz": 5.43, "highest_NQR_line_MHz": 1.58}, "O8": {"Vzz_1e21_V_per_m2": -7.02, "asymmetry": 0.41, "isotope": "17O", "quadrupole_coupling_size_MHz": 4.34, "highest_NQR_line_MHz": 1.26}, "O9": {"Vzz_1e21_V_per_m2": -6.92, "asymmetry": 0.49, "isotope": "17O", "quadrupole_coupling_size_MHz": 4.28, "highest_NQR_line_MHz": 1.23}}}, "ground_state": {"method": "r²SCAN", "program": "dft", "energy_above_hull_meV_per_atom": 0, "magnetic_order": "none"}, "notes_on_the_results": {"notes": ["By Löwdin's projections, Ga1's p orbital along the axis of Vzz holds 0.37 electrons, and the two across it 0.45 each on average; Ga7's p orbital along the axis of Vzz holds 0.42 electrons, and the two across it 0.43 each on average; Ga8's p orbital along the axis of Vzz holds 0.42 electrons, and the two across it 0.43 each on average. These counts move charge from anions to cations, so they compare only between sites with like neighbours, and to about 0.03 electron. In our tests an imbalance of under 0.2 electron followed the gradient poorly.", "Where the asymmetry is near 1, Vzz's sign and axis say little."]}, "run_times": {"this_property": ["r²SCAN single point with electric field gradients (64 atoms, 98 k-points): 52 s on 16 vCPUs (AMD EPYC).", "r²SCAN single point (64 atoms, 98 k-points): 70 s on 16 vCPUs (AMD EPYC).", "Together these used 33 vCPU-minutes."]}}